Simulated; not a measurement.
{"film": "amorphous In–Zn oxide (In:Zn = 1:2)", "defect": "one Cl in place of an O", "series": "Cl atoms in place of O in amorphous In–Zn oxide (In:Zn = 1:2), from site to site", "method": "Plane-wave PAW DFT in our DFT code, at the one k-point (¼, ¼, ¼) and at the film's own fixed lattice. r²SCAN found the structures, with the middle of a smooth cutoff at 330 eV in the searches and then at 540 eV. HSE06, DD-PBE0 and HISS are single points at those structures, at 510 eV. DD-PBE0 has 1/ε∞ = 0.249 of exact exchange, by the film's calculated ε∞, and HISS is a double range-separated hybrid. An even number of electrons was relaxed without spin, and then tested for a lower magnetic state in r²SCAN, but not in the hybrids. \"HSE06, relaxed\" is no single point, but has each structure converged again in HSE06. At each charge DFT relaxed starting structures about the site. Where a first round of those gave a form of the wanted sort, with an even number of electrons, a learned potential proposed more. The lowest form of that sort was taken, which needn't be the lowest in the cell. Where hops were searched, it then settled, step by step, into any lower minimum that it reaches with its charge kept, either over less than 0.2 eV or, if that minimum is no hop away, by a way no higher than its lowest hop. The film wasn't annealed about it. At +1 it's the ion Cl⁻ at the chosen O's site, or within 2.5 Å of it. At −1, r²SCAN searched for a form that traps two further electrons on metals, of which one lies within 4.2 Å of that site or of the ion. Where there is none, or the level (+1/−1) lies over the conduction edge, it's a shallow donor as far as this search shows, and any such trap is at most metastable. Its starts had the ion at or beside its site, so that form and level are for an ion that has had no time to diffuse away. Parting into a neutral vacancy and a distant ion is often lower, and is estimated apart, where both were calculated. That adds the vacancy's formation energy to that of the added ion that is its cell's lowest in r²SCAN, with no interaction or barrier. Charge 0 wasn't searched, since all three traps of one electron that we tested gave it to the band in a larger cell. A formation energy has the Fermi level at the same method's conduction edge, counts Cl from ½Cl₂ and O from ½O₂ at rest, and has Kumagai and Oba's correction for a charge's images. A level (q/q′) is the Fermi level at which those charges' lowest forms tie. Unless they say otherwise, levels are counted from the same method's conduction edge in the perfect cell, with its atoms at rest, so a positive one is in the band. The valence edge is that cell's highest filled level, and a level under it means that the holes would rather be in the band. Two charges' forms may lie at different places, and what is calculated from both then includes the energy of that move. The edges are from a 2×2×2 mesh through Γ. Electrons that spread over more than a quarter of the atoms are the band's, and give no value. Atoms' charges and spins, lengths and harmonic wavenumbers are r²SCAN's, the last with all but the defect's own atoms held. A free energy adds the ideal gases, those atoms' modes and an O₂'s spin states, less the chosen O's three modes for each O of the film that those atoms include or replace, and no other change in the film's vibrations or edges. To see whether the glass itself had relaxed, each of r²SCAN's forms was undone and relaxed, which can miss a gain. A form one hop away wasn't, and may include one. It's the end of a hop that was recorded, and others may end lower. In, Ga and Zn count as bonded to O, F or N within 2.65, 2.35 and 2.5 Å, and to Cl within 0.35 more. Two anions are bonded within 2.1 Å, or 2.3 with Cl. A metal's count of O leaves out an added O₂. Its bond to O is broken or made if it passes that length by 0.15 Å on both sides. Coordinates are in Å from the middle of the defect's anions, or from the O that has most of a lone hole, as are a form's distances to the chosen site and to other forms. The film's change leaves out any atom that is added or taken out, with its bonds.", "film's_making": "The film is modelled by 7 cubic, periodic and stoichiometric cells of 156 atoms, with no surface and no hydrogen of their own. A learned potential cooled each from a melt, at 10 K/ps from 1,900 to 700 K, at no pressure. 1 more of this film's cells was dropped for beginning to crystallise. r²SCAN relaxed the cells to zero pressure, though a cube keeps a shear stress of about 1 GPa, and aged them: it put a vacancy (neutral, and +2) or a proton at each O, or a hydride beside each metal atom, relaxed, undid that and relaxed again, and kept any form that was over 0.04 eV lower with no O–O or metal–metal bond. A wider search can still find lower ones. A sputtered or ALD film isn't made so, and its structure may differ.", "known_errors": "At 30 sites of ten such defects in three compositions, r²SCAN's search was repeated with up to twice the starts and other random shakes. Of their 55 forms, 51 kept their energy within 0.05 eV. The other four differed by 0.3 to 0.5 eV (20 to 35% of r²SCAN's mean gap), two each way, so a search can miss a lower form. The two that fell were among the five traps beside F or Cl, so the level (+1/−1) may well be too high, there by 0.15 eV. In cells four times as large, relaxed again in r²SCAN at the lower cutoff and with no new search, 55 formation energies moved by 0.13 eV, and 39 levels by 0.12 (root mean squares; both about 9% of that gap). Those of charged added O, of two holes and of two trapped electrons moved by up to 0.5. At the same structures, 16 r²SCAN levels differed in VASP by 0.04 eV, and 47 formation energies by 0.08 (root mean squares; 3 and 6% of that gap). At 15 sites this defect's formation energy at +1 was higher there, by 0.13 eV (9%) on average, for a reason that we haven't traced. From each method's conduction edge, 27 two-electron levels of added O, and of N, F or Cl in an O's place, lay on average 0.60 eV higher in r²SCAN than in the RPA with G₀W₀'s edge, and 0.42 higher in HSE06 (20 and 14% of G₀W₀'s gap). DD-PBE0's and HISS's differed from the RPA's by 2 and 4% of it (root mean squares).", "lab_check": "No energy or level of this defect in an amorphous film was compared with a measurement, so those and their trends with composition are unchecked. In crystals, the enthalpies of making ZnCl₂, GaCl₃ and InCl₃ from their metals' oxides and Cl₂, with O₂ given off, were compared with measured ones, at 298 K and with r²SCAN's harmonic modes. HSE06's were 0.06 eV off for each Cl (a root mean square; 25% of these small enthalpies), within our bar of 0.2 eV, r²SCAN's 28%, DD-PBE0's 24% and HISS's 9%. HSE06's changes between metals were off by 12% of the measured changes, within our bar of 50%. None has dispersion, which would lower these open crystals, so errors may cancel there. HSE06's gap of amorphous InGaZnO₄ is 21% under measured ones, and DD-PBE0's and HISS's are 8 to 9% over.", "cell": {"atoms": "In24 Zn48 O84", "side_Å": 12.48, "film's_density_g/cm³": 6.17}, "site": "cell 4, site 146 (In2Zn), an O that was chosen at random, apart from its cell's others", "that_O_in_the_perfect_film": {"its_metals_(and_how_many_O_each_has)": "Zn at 1.88 Å (4 O), In at 2.03 Å (5 O), In at 2.05 Å (5 O)", "Bader_charge_e": -1.28, "electron's_potential_energy_over_the_mean_at_O_eV": -0.01, "atoms_within_3.5_Å_of_it_xyz": "O 0.00 0.00 0.00; Zn 1.03 1.29 0.90; In -1.65 0.83 -0.84; In 0.26 -1.97 0.49; O 2.27 1.81 -0.53; O -1.54 -2.46 -0.55; O 2.42 -1.74 0.01; O -0.49 2.00 -2.31; O -3.09 -0.13 0.65; O 1.78 0.67 2.59; In 3.08 -0.05 -1.05; O 0.35 -1.95 2.65; O 0.50 3.03 1.59; O -2.48 -0.25 -2.42"}, "cell's_gap_eV": {"r²SCAN": 0.91, "HSE06": 2.02, "DD-PBE0": 2.7, "HISS": 2.91, "HSE06, relaxed": 2.09}, "calculated_static_permittivity_in_the_correction": 14.1, "charges": [{"charge": "+1", "starting_structures": "26", "it_is": "a chloride ion", "its_anions": [{"atom": "Cl", "its_metals_(and_how_many_O_each_has)": "Zn at 2.32 Å (3 O), In at 2.47 Å (3 O), In at 2.90 Å (5 O)", "Bader_charge_e": -0.62}], "from_the_chosen_site_Å": 1.32, "film's_change": {"furthest_move": "In by 1.27 Å", "move_over_0.5_Å": "1 In, 4 O and 3 Zn", "bonds_broken": "3 In–O and 3 Zn–O", "bonds_made": "4 In–O and 3 Zn–O"}, "atoms_within_3.5_Å_xyz": "Cl 0.00 0.00 0.00; Zn 2.03 1.13 -0.10; In -0.83 0.98 -2.11; In 0.34 -2.88 0.15; O -0.83 -2.49 -1.52; Zn -2.53 -0.96 1.66; O 2.72 0.51 1.56; O -1.70 2.53 -1.09; O 1.33 -2.26 1.91; O 1.46 2.88 0.58; O -1.46 -2.58 1.46; O -3.36 -0.59 -0.05", "its_own_atoms'_wavenumbers_cm⁻¹": [252, 235, 117], "formation_energy_eV": {"r²SCAN": 1.18, "HSE06": 1.52, "DD-PBE0": 1.82, "HISS": 1.87, "HSE06, relaxed": 1.58}, "of_which_the_images'_correction_in_r²SCAN_eV": 0.09, "to_add_for_a_free_energy_eV": {"against": "1 bar of Cl₂ and 0.2 bar of O₂"}}, {"charge": "−1", "starting_structures": "42, of which 27 shared their charge with a band, or had no bond to hold it", "it_is": "a chloride ion, with two electrons trapped near it", "its_anions": [{"atom": "Cl", "its_metals_(and_how_many_O_each_has)": "Zn at 2.27 Å (3 O), Zn at 2.64 Å (4 O), Zn at 2.85 Å (4 O)", "Bader_charge_e": -0.66}], "trapped_electrons": {"of_the_highest_filled_level": "In with 3 O has 23% (and gains 0.81 e), Zn with 3 O has 14% (and gains 0.27 e)", "closest_of_those_metals": "In–Zn at 2.59 Å, against 3.23 in the perfect film"}, "from_the_chosen_site_Å": 2.76, "film's_change": {"furthest_move": "O by 1.36 Å", "move_over_0.5_Å": "6 O, 2 In and 3 Zn", "bonds_broken": "3 In–O and 4 Zn–O", "bonds_made": "4 In–O and 3 Zn–O"}, "atoms_within_3.5_Å_xyz": "Cl 0.00 0.00 0.00; Zn -0.10 1.81 1.38; Zn -1.95 -1.71 0.51; Zn -2.33 0.78 -1.45; O -1.72 -0.70 2.18; Zn 2.52 0.45 -1.40; In 0.53 0.17 -3.03; O -0.83 1.83 -2.40; Zn 0.43 2.86 -1.30; O -2.71 -1.24 -1.19; O 2.20 2.29 -0.60; O 1.63 1.59 2.30; O -0.74 -3.25 0.27; O -2.81 1.87 0.18; O 3.39 -0.08 0.24", "its_own_atoms'_wavenumbers_cm⁻¹": [233, 202, 125], "trapped_electrons'_Kohn–Sham_level_from_the_conduction_edge_eV": {"r²SCAN": 0.01, "HSE06": -0.55, "DD-PBE0": -1.19, "HISS": -1.02, "HSE06, relaxed": -0.64}, "formation_energy_eV": {"r²SCAN": 2.59, "HSE06": 2.57, "DD-PBE0": 2.26, "HISS": 2.35, "HSE06, relaxed": 2.55}, "of_which_the_images'_correction_in_r²SCAN_eV": 0.09, "to_add_for_a_free_energy_eV": {"against": "1 bar of Cl₂ and 0.2 bar of O₂"}}], "between_the_charges'_forms_in_r²SCAN_Å": {"+1 and −1": 1.5}, "levels_from_the_conduction_edge_eV": {"(+1/−1)": {"r²SCAN": 0.7, "HSE06": 0.52, "DD-PBE0": 0.22, "HISS": 0.24, "HSE06, relaxed": 0.49}}, "stablest_of_these_charges_at_the_conduction_edge,_before_any_hop": {"r²SCAN": "+1", "HSE06": "+1", "DD-PBE0": "+1", "HISS": "+1", "HSE06, relaxed": "+1"}, "those_methods_agree_on_it": true, "formation_energy_of_this_site's_bare_vacancy,_before_any_settling_elsewhere,_by_charge_eV": {"+2": {"r²SCAN": 3.68, "HSE06": 3.87, "DD-PBE0": 4.48, "HISS": 4.87, "HSE06, relaxed": 3.96}, "0": {"r²SCAN": 3.03, "HSE06": 2.81, "DD-PBE0": 2.83, "HISS": 3.22, "HSE06, relaxed": 2.82}}, "energy_of_filling_it_from_½Cl₂,_with_electrons_at_the_conduction_edge_eV": {"from charge 0 to +1": {"r²SCAN": -1.85, "HSE06": -1.29, "DD-PBE0": -1.01, "HISS": -1.34, "HSE06, relaxed": -1.24}, "from charge +2 to +1": {"r²SCAN": -2.5, "HSE06": -2.34, "DD-PBE0": -2.67, "HISS": -3.0, "HSE06, relaxed": -2.38}}, "if_it_parts_into_that_vacancy_and_a_distant_ion": {"added_ions_compared_in_this_cell": 1, "formation_energy_of_the_lowest_at_−1_eV": {"r²SCAN": -0.79, "HSE06": -0.57, "DD-PBE0": -0.89, "HISS": -1.05, "HSE06, relaxed": -0.58}, "its_sum_with_the_neutral_vacancy's_eV": {"r²SCAN": 2.24, "HSE06": 2.25, "DD-PBE0": 1.94, "HISS": 2.17, "HSE06, relaxed": 2.24}, "that_sum_over_the_searched_form_at_−1_eV": {"r²SCAN": -0.35, "HSE06": -0.32, "DD-PBE0": -0.32, "HISS": -0.18, "HSE06, relaxed": -0.31}, "level_(+1/−1)_with_that_sum,_from_the_conduction_edge_eV": {"r²SCAN": 0.53, "HSE06": 0.36, "DD-PBE0": 0.06, "HISS": 0.15, "HSE06, relaxed": 0.33}}, "notes": ["At charge −1 the ion lies 2.8 Å from its site, so that form may be better seen as an added ion near a neutral vacancy.", "At charge +1, the film doesn't go back once the defect is undone, but in r²SCAN stays 0.18 eV over where it began.", "At charge −1, in r²SCAN, the highest filled level lies over the conduction edge or within 0.3 eV of it, so in a larger cell the band may take its electrons.", "At charge −1, the film doesn't go back once the defect is undone, but in r²SCAN stays 0.18 eV over where it began.", "In r²SCAN, HSE06, DD-PBE0, HISS and relaxed HSE06 it's a shallow donor here, unless the ion can leave its site behind, and this form at −1 is at most metastable."], "note_on_the_runs": "A run of rough relaxations has up to four, with the time of all and the steps of the longest.", "run_times": ["rough r²SCAN relaxations of a search, in our DFT code, 35 runs (156 atoms): 106 to 1,505 s each on 4 vCPUs (AMD EPYC, Intel Xeon).", "relaxations with a learned potential, and not DFT (156 atoms): 5 s on one shared H100.", "r²SCAN relaxation and single point, in our DFT code, 4 runs (156 atoms): 173 to 251 s each on 8 vCPUs (AMD EPYC, Intel Xeon).", "single points in HSE06, DD-PBE0, HISS, with the search for lower states, in our DFT code, 2 runs (156 atoms): 40 to 41 s each on one H100.", "HSE06 relaxation and single point, in our DFT code, 2 runs (156 atoms): 21 to 22 s each on one H100.", "r²SCAN force constants by finite differences, in our DFT code, 3 runs (156 atoms): 181 to 385 s each on 8 vCPUs (AMD EPYC, Intel Xeon).", "the molecule Cl₂ in each method, with its modes, in our DFT code (2 atoms): 147 s on 8 vCPUs (AMD EPYC).", "the molecule O₂ in each method, in our DFT code (2 atoms): 65 s on one H200.", "rough r²SCAN relaxations of a search, in our DFT code (156 atoms): 7 s on one H200.", "r²SCAN relaxation and single point, in our DFT code (156 atoms): 18 s on one H200.", "single points in HSE06, DD-PBE0, HISS, with the search for lower states, in our DFT code (156 atoms): 35 s on one H200.", "HSE06 relaxation and single point, in our DFT code (156 atoms): 27 s on one H200.", "single points in r²SCAN, HSE06, DD-PBE0, HISS, with the search for lower states, in our DFT code (156 atoms): 111 s on one H200.", "single points in HSE06, with the search for lower states, in our DFT code (156 atoms): 34 s on one H200."]}